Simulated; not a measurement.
{"formula": "AgZnFeF6", "space_group": "P-31c", "property": "altermagnetism and spin splitting", "method": {"name": "r²SCAN+U (U = 2.5 eV on Fe)", "program": "dft", "known_error": "Its classing of a given order agreed with a second analysis for all 137 antiferromagnets in our tests, so it is as sure as the calculated order and structure."}, "notes": ["These values belong to the calculated collinear order, which may well not be the real one, and another order would have others.", "The remaining notes are on the crystal's structure and ground state.", "In our tests on five chlorides and bromides, the gap in r²SCAN with a U was up to 1.5 eV too narrow. We have tested no fluoride, whose gap may be several eV too narrow.", "r²SCAN+U can choose the wrong magnetic order, or give one to a crystal that really has none."], "structure": {"cell": {"a": 5.319, "c": 10.102}, "sites": [["Ag", "2b", 0, 0, 0], ["Zn", "2c", "1/3", "2/3", 0.25], ["Fe", "2d", "2/3", "1/3", 0.25], ["F", "12i", 0.0119, 0.3786, 0.6441]], "relaxed_in": "r²SCAN+U (U = 2.5 eV on Fe)", "starting_structure": "a calculated one from the Alexandria database"}, "values": {"is_altermagnet": false, "largest_spin_moment_within_a_sphere_μB": 4.08}, "ground_state": {"method": "r²SCAN+U", "program": "dft", "energy_above_hull_meV_per_atom": 31, "magnetic_order": "antiferromagnetic"}, "notes_on_the_results": {"notes": ["In the calculated order, spins are opposed in 2/3 of the Fe–Fe pairs at 5.32 Å and in 2/3 at 5.91 Å. The real crystal's pattern can be another.", "It isn't an altermagnet, since a translation takes one spin's atoms to the other's, which makes the two spins' bands the same at every k-point. None of the orders that were searched is one."]}}